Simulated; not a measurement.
{"step": "CH3N* → CH2N* + H*", "face": "TaSi₂(10-12)", "about": "Part of a network of reactions for the thermal atomic layer deposition of TaSi2 on itself. The slab was cut from the crystal at rev-vdW-DF2's lattice (a = 4.800, c = 6.586 Å), and is 7.6 Å thick, with its lowest 52% of atoms held and Si outermost. In rev-vdW-DF2 it had the lowest surface energy of 24 endings of 6 low-index faces that aren't polar, each in its smallest cell, at chemical potentials midway between those of the film's equilibria with its two neighbouring solids. In rev-vdW-DF2's tests of this slab with Cl, CO and an adatom, a finer k-mesh than the energies' moved an energy of adsorption by up to 0.009 eV (0.6%), a wider cell (where the site was the same) by 0.01 eV (0.7%), and more held layers by 0.06 eV (3.8%), where the percentages are of those energies' mean size.", "method": "Plane-wave PAW DFT in our DFT code. rev-vdW-DF2 made the structures and vibrations, from starts that learned potentials proposed, and r²SCAN+rVV10, optB88-vdW and RPBE are single points on those structures. optB88-vdW is close kin to rev-vdW-DF2, so their agreement shows little, and RPBE has no dispersion, so it binds large fragments too weakly. A star marks what is adsorbed. Each fragment is alone in its cell on a clean face, where a film that grows is crowded and rough. Energies are electronic, with no zero-point energy unless they say so. The slab is Ta27Si60, with its lowest 45 atoms held, in a cell of 1.53 nm² by 22.5 Å, with a dipole correction. Its k-mesh is 2×2 shifted for structures and 3×3 shifted for energies, which are extrapolated from a Gaussian smearing of 0.2 eV. Each energy had a search for lower electronic states. rev-vdW-DF2's also tested for a magnet, and the other methods have spin only where it found one. Wavenumbers are with the slab held still, so by the reduced mass the stretch of a bond to one of its atoms is too low, by up to about half where that atom is much the lighter. Reactants and products are each at their lowest found, and apart, from runs that aren't among those timed here. Atoms count as bonded within 1.22 times the sum of their covalent radii plus 0.1 Å, and hollows of different stacking aren't told apart.", "search": "The learned potential PET-MAD began 18 scans and 40 guesses with the bonds half made, and refined the lowest, which it also tried at 24 other places. Another learned potential climbed from 32 copies of the lowest tops. DFT tried 2 of the lowest paths, and a lower one may exist. Moves between sites and conformers are taken to be faster than the step. One calculator jumped between all these structures, which is the likely cause of any warning on its trajectory's energy.", "known_errors": ["Against 15 barriers of small molecules on Ru, Rh, Ir and NiAl, derived from measurements (three are those of functionals that match molecular beams, one of them RPBE), the mean absolute error was 0.41 eV (46% of the mean size) in rev-vdW-DF2, 0.50 (55%) in r²SCAN+rVV10, 0.35 (39%) in optB88-vdW and 0.16 (18%) in RPBE. On average rev-vdW-DF2 put the 7 from the gas 0.56 eV (77%) too low, the 5 splittings on the surface 0.29 eV (31%) too low and the 3 recombinations 0.28 eV (22%) too high. In rev-vdW-DF2, 29 differences between them of over 0.2 eV (0.87 on average) were 58% off, and 86% had the right sign. So rev-vdW-DF2 missed our pass mark (0.2 eV and 25%, with differences under 50% off and 85% right in sign). RPBE met it. Trends between faces are barely tested. No measured case had a halogen, a precursor or a large ligand, or was on Mo or a silicide.", "A random 162 steps were searched again on PET-MAD alone, about three times as hard and from another seed. In rev-vdW-DF2 its top was over 0.1 eV lower (about 14% of a typical barrier) in 24, and that much higher in 11. Only 10 of the lower ones were converged saddles that lead to the products, and those were at most 0.5 eV lower.", "As a test of the program alone, VASP made r²SCAN+rVV10 single points on the same structures for 1099 steps of smaller fragments without spin. Its barriers differed from our DFT code's by a mean 0.004 eV (0.6% of their mean size), and by at most 0.03."], "outcome": "The top is a saddle that was converged on DFT's forces, with a negative curvature along its mode. DFT relaxations from its two sides gave the structures before and after it. Those could stop at 0.05 eV/Å, so either may be a shelf and no true minimum.", "top_above_the_reactants_eV": {"rev-vdW-DF2": 1.04, "r²SCAN+rVV10": 1.05, "optB88-vdW": 1.12, "RPBE": 1.17, "range": "0.13 eV, 12% of their mean size (0.08 eV without RPBE)"}, "reaction_energy_eV": {"rev-vdW-DF2": 0.38, "r²SCAN+rVV10": 0.35, "optB88-vdW": 0.45, "RPBE": 0.54, "range": "0.19 eV, 44% of their mean size (0.10 eV without RPBE)", "signs": "agree"}, "rates": {"about": "By transition-state theory, at kT/h over the highest in free energy of the top and the two sides, with no tunnelling, diffusion or count of equivalent paths. Where two fragments meet, a constant is per site, and is to be multiplied by both coverages. The adsorbate's atoms vibrate harmonically on a rigid slab, with imaginary modes and those under 50 cm⁻¹ raised to that, which understates the entropy of what is loosely bound.", "°C": [200, 300, 400], "forward": {"rev-vdW-DF2_zero_point_change_to_the_top_eV": -0.17, "rev-vdW-DF2_prefactor_over_the_top_at_300_°C_per_s": "4.5e+12", "log10_rate_constant_per_s": {"rev-vdW-DF2": [3.3, 5.0, 6.2], "r²SCAN+rVV10": [3.2, 4.9, 6.1], "optB88-vdW": [2.5, 4.3, 5.6], "RPBE": [2.0, 3.9, 5.2], "range": [1.3, 1.1, 1.0], "range_without_RPBE": [0.8, 0.7, 0.6]}}, "backward": {"rev-vdW-DF2_zero_point_change_to_the_top_eV": -0.04, "rev-vdW-DF2_prefactor_over_the_top_at_300_°C_per_s": "8.9e+12", "log10_rate_constant_per_s": {"rev-vdW-DF2": [6.3, 7.5, 8.3], "r²SCAN+rVV10": [5.9, 7.1, 8.0], "optB88-vdW": [6.1, 7.4, 8.2], "RPBE": [6.6, 7.8, 8.6], "range": [0.7, 0.7, 0.6], "range_without_RPBE": [0.4, 0.4, 0.3]}}}, "in_rev-vdW-DF2": {"apart": {"CH3N*": "N to 1 Si and 2 Ta", "CH2N*": "C to 1 Ta; N to 1 Si and 2 Ta", "H*": "H to 1 Si and 1 Ta"}, "along_the_path": {"before": {"eV_against_the_top_on_the_structures_mesh": -1.06, "parting_C1–H3_Å": 1.1, "bonded": "N to 1 Si and 2 Ta"}, "top": {"eV_against_the_top_on_the_structures_mesh": 0.0, "parting_C1–H3_Å": 1.65, "bonded": "C to 1 Ta; H to 1 Si and 1 Ta; N to 1 Si and 2 Ta"}, "after": {"eV_against_the_top_on_the_structures_mesh": -0.17, "parting_C1–H3_Å": 2.27, "bonded": "C to 1 Ta; H to 1 Si and 1 Ta; N to 1 Si and 2 Ta"}}, "at_the_top": {"bonds_to_the_slab_Å": {"C1–Ta(s)": [2.42], "H3–Si(s)": [1.83], "H3–Ta(s)": [1.94], "N5–Si(s)": [1.82], "N5–Ta(s)": [2.18, 2.23]}, "own_bonds_Å": {"C1–H2": 1.1, "C1–H4": 1.1, "C1–N5": 1.39}, "bader_charge_e": -1.53, "bader_charges_e": {"C1": 0.24, "H2": 0.05, "H3": -0.25, "H4": 0.05, "N5": -1.61}, "work_function_eV": {"clean": 4.94, "with_it": 4.65}, "d_band_centre_of_the_bonded_atoms_when_clean_eV": 0.59, "largest_move_of_a_slab_atom_Å": 0.9, "wavenumbers_cm-1": "871i 186 313 340 380 518 558 826 1027 1120 1181 1420 1434 2944 3038", "structure_Å": "C1 0.00 0.00 1.02; H2 0.27 -0.80 1.72; H3 1.34 0.79 0.46; H4 -0.17 0.98 1.49; N5 -0.85 -0.33 -0.03; Ta(s) 1.09 -0.30 -1.12; Si(s) 2.04 2.22 -0.45; Ta(s) -1.89 0.82 -1.56; Si(s) -2.12 -1.63 -0.13"}}, "doubts": ["Some of these results are doubtful; see the notes after them."], "notes_on_the_results": {"doubts": ["CH2N* moves an atom of the slab by 0.82 Å, so it doesn't simply lie on the face as that was cut.", "The top moves an atom of the slab by 0.9 Å, so it doesn't simply lie on the face as that was cut."]}, "run_times": ["a search for a fragment's poses with the learned potential PET-MAD (92 atoms): 155 s on 16 vCPUs (AMD EPYC).", "a search for a step's saddles with the learned potential PET-MAD (92 atoms): 870 s on 16 vCPUs (AMD EPYC).", "rev-vdW-DF2 search for a saddle and its ends in our DFT code, with the learned potential PET-MAD choosing the steps (92 atoms): 783 s on 16 vCPUs (AMD EPYC).", "rev-vdW-DF2 relaxation of a slab in our DFT code (87 atoms): 36 s on 16 vCPUs (AMD EPYC).", "rev-vdW-DF2 single point on a slab in our DFT code, with a search for lower electronic states, 3 runs (87 to 92 atoms): 24 to 290 s each on 16 vCPUs (AMD EPYC).", "r²SCAN+rVV10 single point on a slab in our DFT code, with a search for lower electronic states, 2 runs (87 to 92 atoms): 109 to 226 s each on 16 vCPUs (AMD EPYC).", "optB88-vdW single point on a slab in our DFT code, with a search for lower electronic states, 2 runs (87 to 92 atoms): 45 to 194 s each on 16 vCPUs (AMD EPYC, Intel Xeon).", "RPBE single point on a slab in our DFT code, with a search for lower electronic states, 2 runs (87 to 92 atoms): 39 to 134 s each on 16 vCPUs (AMD EPYC).", "searches for saddles and their ends with a learned potential, and not DFT (92 atoms): 7 s on one shared H100.", "rev-vdW-DF2 force constants of an adsorbate by finite differences in our DFT code (92 atoms): 514 s on 16 vCPUs (AMD EPYC)."]}